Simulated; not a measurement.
{"formula": "Co[C7H4BO2(OH)2]2·10H2O", "space_group": "P-1", "property": "a calculation that gave no result", "of": {"calculation": "a calculation of field gradients", "settings": {"element": "B", "spin_orbit": false}}, "method": {"name": "a calculation of field gradients, for the crystal as relaxed in r²SCAN+rVV10", "program": "dft"}, "notes": ["The remaining notes are on the crystal's structure and ground state.", "Without a U, the gap in r²SCAN+rVV10 of a compound with moments on an open d shell can be several times too narrow.", "r²SCAN+rVV10 can choose the wrong magnetic order, or give one to a crystal that really has none."], "caution": "The crystal's structure or ground state is in some doubt; see the notes after the results.", "structure": {"cell": {"a": 6.534, "b": 9.46, "c": 9.751, "alpha": 98.16, "beta": 91.77, "gamma": 107.56}, "sites": [["Co", "1a", 0, 0, 0], ["H", "2i", 0.0055, 0.8949, 0.3692], ["H", "2i", 0.0726, 0.2827, 0.9595], ["H", "2i", 0.1767, 0.7936, 0.0546], ["H", "2i", 0.1851, 0.0583, 0.261], ["H", "2i", 0.1842, 0.2205, 0.237], ["H", "2i", 0.1888, 0.3243, 0.5176], ["H", "2i", 0.2047, 0.3285, 0.7718], ["H", "2i", 0.2101, 0.8397, 0.3581], ["H", "2i", 0.2338, 0.4389, 0.184], ["H", "2i", 0.2394, 0.0226, 0.5483], ["H", "2i", 0.2763, 0.0468, 0.8105], ["H", "2i", 0.3419, 0.6846, 0.2157], ["H", "2i", 0.3966, 0.1696, 0.6369], ["H", "2i", 0.3625, 0.8049, 0.5834], ["H", "2i", 0.372, 0.8085, 0.8357], ["H", "2i", 0.4087, 0.1349, 0.948], ["B", "2i", 0.2752, 0.5592, 0.3701], ["C", "2i", 0.2288, 0.4305, 0.5875], ["C", "2i", 0.2363, 0.4323, 0.7298], ["C", "2i", 0.2753, 0.564, 0.5312], ["C", "2i", 0.2893, 0.5686, 0.8205], ["C", "2i", 0.3016, 0.5701, 0.9733], ["C", "2i", 0.3262, 0.6993, 0.6235], ["C", "2i", 0.3326, 0.7024, 0.7663], ["O", "2i", 0.0407, 0.8153, 0.0668], ["O", "2i", 0.1674, 0.1189, 0.1909], ["O", "2i", 0.1629, 0.9279, 0.3852], ["O", "2i", 0.222, 0.4257, 0.2836], ["O", "2i", 0.2452, 0.4474, 0.0196], ["O", "2i", 0.2624, 0.0889, 0.639], ["O", "2i", 0.2939, 0.0427, 0.91], ["O", "2i", 0.3342, 0.6943, 0.3193], ["O", "2i", 0.3679, 0.6963, 0.0535]], "relaxed_in": "r²SCAN+rVV10", "starting_structure": "a measured one from the Crystallography Open Database"}, "ground_state": {"method": "r²SCAN+rVV10", "program": "dft", "energy_above_hull_meV_per_atom": 101, "magnetic_order": "ferromagnetic", "kind_of_order_is_decided_in_this_method": false}, "notes_on_the_results": {"notes": ["The electrons settled in another state when they were calculated again.", "The remaining notes are on the crystal's structure and ground state.", "The magnetic order is undecided, since the lowest states are too close to rank with confidence."]}, "run_times": {"this_calculation": ["r²SCAN+rVV10 single point with electric field gradients, with its SCF unconverged, 2 runs (67 atoms, 80 k-points, spin-polarised): 10 to 13 min each on 16 vCPUs (Intel Xeon).", "r²SCAN+rVV10 single point with electric field gradients, 2 runs (67 atoms, 80 k-points, spin-polarised): 4.0 to 5.5 min each on 16 vCPUs.", "Together these used 8.6 vCPU-hours."]}}